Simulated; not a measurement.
{"formula": "Ca8Sb5Te", "space_group": "I-4", "property": "surface energy and work function", "of": {"face": "(1 1 0)", "terminations": ["half a plane of Te, with Ca at 0.68 Å beneath it as cut", "half a plane of Te, with Ca at 0.68 Å beneath it as cut"]}, "method": {"name": "r²SCAN+rVV10 on a slab", "program": "dft", "known_error": "In our r²SCAN tests, work functions were 0.2 eV too low on average and up to 0.7 (37 faces of 16 crystals), and five elements' mean surface energies within 21% of measurement; compounds' are untested."}, "notes": ["The surface stress is rough: in our test on one face of a metal, it went from 0.8 to 1.9 N/m with the mesh and the thickness.", "The cut leaves half of one plane on each side, and a face that ends in a whole plane can have very different values.", "The slab's two sides end in the same planes, but their atoms may lie differently, so its energy and stress are their means, and any pair of numbers has one for each.", "The slab is bare and stoichiometric. A learned potential (PET-OMat) chose its cut and starting positions, from which r²SCAN+rVV10 relaxed it, with its middle held. A reconstruction may have been missed, and no other thickness was tried.", "The values leave out spin–orbit coupling."], "values": {"mean_surface_energy_J_per_m2": 0.88, "work_function_eV": [4.18, 4.12], "mean_tensile_surface_stress_averaged_over_directions_N_per_m": -0.1, "outer_atoms_move_out_from_slab_middle_A": [{"Te": -0.02}, {"Te": -0.05}]}, "structure": {"cell": {"a": 9.424, "c": 9.438}, "sites": [["Ca", "8g", 0.0729, 0.1736, 0.3004], ["Ca", "8g", 0.0758, 0.3226, 0.9436], ["Sb", "2a", 0, 0, 0], ["Sb", "8g", 0.1275, 0.2511, 0.622], ["Te", "2c", 0, 0.5, 0.25]], "relaxed_in": "r²SCAN+rVV10", "starting_structure": "a calculated one from the Alexandria database", "slab": {"atoms": 56, "thickness_A": 13.3, "surface_cell": {"a": 8.17, "b": 15.65, "gamma": 100.1}}}, "ground_state": {"method": "r²SCAN+rVV10", "program": "dft", "energy_above_hull_meV_per_atom": 12, "magnetic_order": "none"}, "notes_on_the_results": {"notes": ["The cut breaks 12.7 Ca–Sb (3.16 to 3.36 Å), 6.4 Ca–Ca (3.58 to 3.64 Å) and 6.4 Ca–Te (3.19 to 3.42 Å) bonds per nm², for the two new faces together.", "Another cut of this face gives 0.8 J/m², as the mean of its two sides.", "The remaining notes are on the crystal's structure and ground state.", "The ground state's Fermi level lies about 0.5 eV below a gap of about 1.4 eV, with 1 hole between them for every 14 atoms."]}, "run_times": {"this_property": ["The learned potential PET-OMat, first guess at the structure, which DFT may not use (14 atoms): 10 s on 4 vCPUs (AMD EPYC).", "The learned potential PET-OMat, screening and relaxations of candidate slabs, 4 runs (at most 112 atoms): from 52 s (1 face) to 4.3 min (13 faces) on 16 vCPUs, summing to 8.3 min.", "r²SCAN+rVV10 relaxation in a fixed cell, 6 runs (cell with vacuum): from 78 s (28 atoms, 25 k-points, 4 steps) to 3.7 min (28 atoms, 25 k-points, 5 steps) on 16 vCPUs, summing to 13 min.", "r²SCAN+rVV10 single point, 10 runs: from 70 s (14 atoms, 490 k-points) to 4.9 min (56 atoms, 28 k-points, cell with vacuum) on 16 vCPUs, summing to 23 min.", "r²SCAN+rVV10 single point with band energies, 2 runs (28 atoms, 49 k-points, bands at 20 k-points, cell with vacuum): 96 s to 3.2 min each on 16 vCPUs.", "Together these used 13 vCPU-hours.", "These runs were for 6 cuts of its faces together."]}}